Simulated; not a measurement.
{"formula": "CsMnN2", "space_group": "Cmce", "property": "electric field gradients and quadrupole couplings", "method": {"name": "r²SCAN", "program": "dft", "known_error": "In our tests on 74 crystals, none a known magnet or with a U, 83 quadrupole couplings lay typically 10% from the measured ones, but small ones can be far off, and in four salts with nearly degenerate d orbitals Fe's Mössbauer splittings were mostly 1.6 to 3 times too large."}, "notes": ["The gradients are for atoms at rest. Vzz is the tensor's principal value of largest size. A coupling is the size of eQVzz/h, for the isotope's tabulated quadrupole moment Q (Stone, IAEA, INDC(NDS)-0833, 2021). A site's number counts its element's sites in the structure's order.", "The gradients are those of the magnetic state, whose order, uneven filling of the orbitals or slight distortion can give a site a gradient or an asymmetry that the structure's symmetry forbids. Where it makes a site's atoms differ, the largest is given. An NQR line leaves out the hyperfine field of that order, which would split it.", "The remaining notes are on the crystal's structure and ground state.", "r²SCAN can give a metal moments that are too large, or that the real one lacks, and can choose the wrong order."], "caution": "Some of these results are doubtful; see the notes after them.", "structure": {"cell": {"a": 5.787, "b": 13.011, "c": 8.056}, "sites": [["Cs", "8f", 0, 0.1638, 0.062], ["Mn", "8f", 0, 0.0363, 0.639], ["N", "8e", 0.25, 0.4343, 0.25], ["N", "8f", 0, 0.0913, 0.436]], "relaxed_in": "r²SCAN", "starting_structure": "a guess, made by putting other elements into another crystal's structure, and relaxing or resizing it with learned potentials"}, "values": {"sites": {"Cs": {"Vzz_1e21_V_per_m2": 3.78, "asymmetry": 0.27, "isotope": "133Cs", "quadrupole_coupling_size_MHz": 0.314, "highest_NQR_line_MHz": 0.067}, "Mn": {"Vzz_1e21_V_per_m2": -2.56, "asymmetry": 0.38, "Vzz_axis": "at 87° to its shortest bond (to N)", "isotope": "55Mn", "quadrupole_coupling_size_MHz": 20.4, "highest_NQR_line_MHz": 5.97}, "N1": {"Vzz_1e21_V_per_m2": -1.15, "asymmetry": 0.48, "isotope": "14N", "quadrupole_coupling_size_MHz": 0.569, "highest_NQR_line_MHz": 0.495}, "N2": {"Vzz_1e21_V_per_m2": -2.27, "asymmetry": 0.12, "isotope": "14N", "quadrupole_coupling_size_MHz": 1.12, "highest_NQR_line_MHz": 0.873}}}, "ground_state": {"method": "r²SCAN", "program": "dft", "energy_above_hull_meV_per_atom": 38, "magnetic_order": "antiferromagnetic"}, "notes_on_the_results": {"notes": ["By Löwdin's projections, Mn's d orbitals hold 5.46 electrons, and dxy + dx²−y² − (dxz + dyz)/2 − dz² is −0.32, with z along the axis of Vzz. These counts move charge from anions to cations, so they compare only between sites with like neighbours, and to about 0.03 electron. A positive imbalance makes Vzz more positive, but uneven p orbitals, which aren't counted, often outweigh it.", "At Cs, N1 and N2, a coarser mesh of k-points may change the gradient by up to a quarter, or by 0.04 × 10²¹ V/m² where it is small.", "The remaining notes are on the crystal's structure and ground state.", "Without a U, r²SCAN may turn an insulating nitride with moments into a metal: in our tests HSE06 opened a gap of over 0.3 eV in 12 of 40 such metals."]}, "run_times": {"this_property": ["r²SCAN single point with electric field gradients, 2 runs (16 atoms, spin-polarised): 89 s (300 k-points) and 2.5 min (600 k-points) on 16 vCPUs.", "r²SCAN single point (16 atoms, 300 k-points, spin-polarised): 78 s on 16 vCPUs (AMD EPYC).", "Together these used 85 vCPU-minutes."]}}